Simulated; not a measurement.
{"formula": "CsTmZnS3", "space_group": "Cmcm", "property": "band gap", "method": {"name": "HSE06, without phonons or spin–orbit coupling", "program": "our DFT code", "known_error": "In our tests on six semiconductors with 4f electrons in the core, HSE06's gap was narrower than the measured one, mostly an edge of absorption, by 0.35 eV on average and by up to 0.6."}, "notes": ["Real 4f levels can lie within the gap, and absorb light below it.", "Coordinates of k are in the reciprocal axes of the conventional cell.", "The remaining notes are on the crystal's structure and ground state.", "Tm is calculated as trivalent, with its 4f electrons held in the core, so their moment and levels are left out. Its PAW file is pslibrary's, regenerated with an added f projector that was set by agreement with VASP.", "Tm's empty 4f level may really lie below the conduction band, and narrow the gap."], "structure": {"cell": {"a": 3.938, "b": 15.282, "c": 10.377}, "sites": [["Cs", "4c", 0, 0.2609, 0.25], ["Tm", "4a", 0, 0, 0], ["Zn", "4c", 0, 0.5413, 0.25], ["S", "4c", 0, 0.95, 0.25], ["S", "8f", 0, 0.3852, 0.5571]], "relaxed_in": "r²SCAN+rVV10", "starting_structure": "a calculated one from the Alexandria database"}, "values": {"band_gap_eV": 3.67, "gap_type": "indirect", "valence_top_at": "Γ", "conduction_bottom_at": "zone-boundary point k = (0, 1, 0)", "least_direct_gap_eV": 3.74, "least_direct_gap_at": "zone-boundary point k = (0, 1, 0)"}, "ground_state": {"method": "r²SCAN+rVV10", "program": "our DFT code", "energy_above_hull_meV_per_atom": 0, "band_gap_eV": 3.06, "magnetic_order_without_4f_moments": "none"}, "run_times": {"this_property": ["Our DFT code, HSE06 single point with band energies (12 atoms, 20 k-points, bands at 6 k-points): 2.1 min on 16 vCPUs (Intel Xeon)."]}}